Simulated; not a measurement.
{"formula": "La2PtP", "space_group": "R-3m", "property": "relaxed structure and formation energy", "method": {"name": "r²SCAN+rVV10", "program": "our DFT code"}, "notes": ["A learned potential took the relaxation's first steps, and DFT finished it. No distortion of lower symmetry was looked for, except any that an order of spins or orbitals brings, so the crystal may be unstable against one.", "The values with spin–orbit coupling rest on a further run, with no atom moved. All the others leave it out. In our tests on six compounds, our DFT code and VASP differed by 0.01 eV per atom on average in the coupling's effect on the formation energy.", "The hull is built from a list of measured and predicted phases of these elements, in the same method. Most of those were relaxed by a learned potential and then loosely by DFT, which in a few left the potential's cell as it was.", "In our tests the cohesive energies of 22 transition metals missed by 0.4 eV per atom on average, and a compound carries its elements' errors in proportion.", "The states at the Fermi level are averaged over about 0.1 eV.", "The formation energy is relative to double hcp La, fcc Pt and black P (measured enthalpies usually start from red P or else from white P, which lies higher).", "Our list of phases has no other structure of this formula, so none was compared."], "structure": {"cell": {"a": 4.188, "c": 21.415}, "sites": [["La", "6c", 0, 0, 0.2494], ["Pt", "3a", 0, 0, 0], ["P", "3b", 0, 0, 0.5]], "relaxed_in": "r²SCAN+rVV10", "before_relaxation": {"source": "a calculated one from the Alexandria database", "space_group": "R-3m", "cell": {"a": 4.194, "c": 21.584}, "sites": [["La", "6c", 0, 0, 0.2488], ["Pt", "3a", 0, 0, 0], ["P", "3b", 0, 0, 0.5]]}}, "values": {"formation_energy_eV_per_atom": -1.406, "energy_above_hull_meV_per_atom": 122, "cohesive_energy_eV_per_atom": 5.94, "band_gap_eV": 0.0, "states_at_fermi_level_per_eV_per_atom": 0.73, "unenhanced_sommerfeld_coefficient_mJ_per_K2_per_mol_of_atoms": 1.73, "density_g_per_cm3": 7.72, "volume_Å3_per_atom": 27.1, "magnetic_order": "none", "formation_energy_with_spin_orbit_eV_per_atom": -1.375, "band_gap_with_spin_orbit_eV": 0.0, "states_at_fermi_level_with_spin_orbit_per_eV_per_atom": 0.76, "dimensions_of_bonding": 3, "is_polar": false, "nearest_neighbours_Å": {"La–P": 3.0, "La–Pt": 3.01}, "neighbours": {"La": "3 P at 3.00 Å and 3 Pt at 3.01 Å", "Pt": "6 La at 3.01 Å [octahedron]", "P": "6 La at 3.00 Å [PLa₆ octahedron]"}, "lowest_mixture_of_other_formulas": [{"formula": "LaP", "space_group": "Fm-3m", "share_of_atoms": 0.5, "formation_energy_eV_per_atom": -1.819, "structure_is_from": "the Materials Project"}, {"formula": "LaPt", "space_group": "Cmcm", "share_of_atoms": 0.5, "formation_energy_eV_per_atom": -1.237, "structure_is_from": "the Materials Project"}], "energy_above_that_mixture_meV_per_atom": 122}, "notes_on_the_results": {"notes": ["Through its 3 P, La shares edges with 3 La, and corners with 9 La (La–P–La 89 to 180°). That count leaves out Pt.", "No lower state came from starting with parallel or opposed spins."], "on_the_method": {"known_error": "On compounds with a large volume per atom in our tests, it missed measured formation enthalpies by 0.06 eV per atom and volumes by 1.7% on average. Its competing phases and elements may have used any of our builds. Put on one zero, their energies agreed within 0.13 meV per atom in nine of ten, but about one magnetic run in fifty ended in another state."}}, "run_times": {"relaxation_and_ground_state": ["The learned potential PET-MAD, first guess at the structure, which DFT may not use (4 atoms): 13 s on 4 vCPUs (Intel Xeon).", "Our DFT code, r²SCAN+rVV10 single point, 9 runs: from 5 s (4 atoms, 108 k-points, spin-polarised) to 12 s (8 atoms, 169 k-points, spin-polarised, light settings) on 4 vCPUs (AMD EPYC), summing to 74 s.", "Our DFT code, r²SCAN+rVV10 single point, 2 runs (8 atoms, 196 k-points, spin-polarised, light settings): 6 to 7 s each on 16 vCPUs (AMD EPYC).", "Our DFT code, r²SCAN+rVV10 relaxation (4 atoms, 392 k-points, 5 steps): 12 s on 4 vCPUs (AMD EPYC).", "Our DFT code, r²SCAN+rVV10 relaxation (4 atoms, 2,048 k-points, 3 steps): 12 s on 16 vCPUs (AMD EPYC).", "Our DFT code, r²SCAN+rVV10 single point with band energies (4 atoms, 500 k-points, bands at 213 k-points): 7 s on 4 vCPUs (AMD EPYC).", "Our DFT code, r²SCAN+rVV10 single point with density of states (4 atoms, 1,372 k-points): 15 s on 4 vCPUs (AMD EPYC).", "Our DFT code, r²SCAN+rVV10+SOC single point with density of states (4 atoms, 1,372 k-points): 13 s on 16 vCPUs (AMD EPYC).", "Together these used 18 vCPU-minutes."]}}